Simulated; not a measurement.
{"formula": "AgAuO2", "space_group": "Pmmm", "property": "relaxed structure and formation energy", "method": {"name": "r²SCAN", "program": "our DFT code", "known_error": "On oxides and halides in our tests, it missed measured formation enthalpies by 0.07 eV per atom and volumes by 1% on average. Its competing phases and elements may have used any of our builds. Put on one zero, their energies agreed within 0.13 meV per atom in nine of ten, but about one magnetic run in fifty ended in another state."}, "notes": ["A learned potential took the relaxation's first steps, and DFT finished it. No distortion of lower symmetry was looked for, except any that an order of spins or orbitals brings, so the crystal may be unstable against one.", "The values with spin–orbit coupling rest on a further run, with no atom moved. All the others leave it out. In our tests on six compounds, our DFT code and VASP differed by 0.01 eV per atom on average in the coupling's effect on the formation energy.", "The hull is built from a list of measured and predicted phases of these elements, in the same method. Most of those were relaxed by a learned potential and then loosely by DFT, which in a few left the potential's cell as it was.", "In our tests the cohesive energies of 22 transition metals missed by 0.4 eV per atom on average, and a compound carries its elements' errors in proportion.", "The states at the Fermi level are averaged over about 0.1 eV.", "The formation energy is relative to fcc Ag, fcc Au and O₂ molecules.", "r²SCAN puts Cu's and Ag's filled d levels too high, so such a compound's gap is typically 0.8 to 1.5 eV too narrow, and can close."], "structure": {"cell": {"a": 3.045, "b": 3.472, "c": 5.733}, "sites": [["Ag", "1a", 0, 0, 0], ["Au", "1h", 0.5, 0.5, 0.5], ["O", "2r", 0, 0.5, 0.2688]], "relaxed_in": "r²SCAN", "before_relaxation": {"source": "a calculated one from the Alexandria database", "space_group": "Pmmm", "cell": {"a": 3.133, "b": 3.539, "c": 5.721}, "sites": [["Ag", "1a", 0, 0, 0], ["Au", "1h", 0.5, 0.5, 0.5], ["O", "2r", 0, 0.5, 0.2649]]}}, "values": {"formation_energy_eV_per_atom": -0.164, "energy_above_hull_meV_per_atom": 60, "cohesive_energy_eV_per_atom": 3.16, "band_gap_eV": 0.0, "states_at_fermi_level_per_eV_per_atom": 0.17, "unenhanced_sommerfeld_coefficient_mJ_per_K2_per_mol_of_atoms": 0.41, "density_g_per_cm3": 9.23, "volume_Å3_per_atom": 15.15, "magnetic_order": "none", "formation_energy_with_spin_orbit_eV_per_atom": -0.186, "band_gap_with_spin_orbit_eV": 0.0, "states_at_fermi_level_with_spin_orbit_per_eV_per_atom": 0.15, "dimensions_of_bonding": 3, "is_polar": false, "nearest_neighbours_Å": {"Au–O": 2.02, "Ag–O": 2.32}, "neighbours": {"Ag": "4 O at 2.32 Å and 2 Ag at 3.04 Å [AgO₄ square, angles 83 to 97°]", "Au": "4 O at 2.02 Å [AuO₄ square, angles 82 to 98°]", "O": "2 Au at 2.02 Å (98° apart) and 2 Ag at 2.32 Å"}, "shortest_distances_of_other_pairs_Å": {"Au–Au": 3.04, "Ag–Au": 3.68}, "lowest_mixture_of_other_formulas": [{"formula": "AgAu2O4", "space_group": "I4_1/a", "share_of_atoms": 0.778, "formation_energy_eV_per_atom": -0.193, "structure_is_from": "OQMD"}, {"formula": "Ag2O", "space_group": "Pn-3m", "share_of_atoms": 0.167, "formation_energy_eV_per_atom": -0.148, "structure_is_from": "the Materials Project"}, {"formula": "AgAu", "space_group": "P4/mmm", "share_of_atoms": 0.056, "formation_energy_eV_per_atom": -0.079, "structure_is_by_analogy": true}], "energy_above_that_mixture_meV_per_atom": 15}, "notes_on_the_results": {"notes": ["Through its 4 O, Ag shares edges with 2 Ag, and corners with 8 Au. Through its 4 O, Au shares edges with 2 Au, and corners with 8 Ag.", "The crystal lies 60 meV per atom above another structure of this formula, one from the Materials Project in space group P2_1/c. That structure has a formation energy of −0.224 eV per atom and 14.5 Å³ per atom, and is listed with 8 atoms in its primitive cell. On its own mesh of k-points, that structure's gap is 0.8 eV in r²SCAN (a full calculation, which looks between those k-points, may find it up to 1 eV narrower, or closed).", "The relaxed crystal is itself among the listed phases, one built by analogy with a form of AgCuO₂.", "No lower state came from starting with parallel or opposed spins.", "It has no gap, as the valence and conduction bands overlap, by at least 0.52 eV.", "With spin–orbit coupling it has no gap, as the valence and conduction bands overlap by at least 0.39 eV. Without it there is none, as they overlap by at least 0.52 eV. The two overlaps come from different k-points, so a change in them needn't all be the coupling's."]}, "run_times": {"relaxation_and_ground_state": ["The learned potential PET-MAD, first guess at the structure, which DFT may not use (4 atoms): 11 s on 4 vCPUs (Intel Xeon).", "Our DFT code, r²SCAN single point, 11 runs: from 7 s (4 atoms, 320 k-points, spin-polarised, light settings) to 19 s (8 atoms, 160 k-points, spin-polarised, light settings) on 4 vCPUs (Intel Xeon), summing to 2.0 min.", "Our DFT code, r²SCAN relaxation (4 atoms, 630 k-points, 6 steps): 19 s on 4 vCPUs (Intel Xeon).", "Our DFT code, r²SCAN relaxation (4 atoms, 3,510 k-points, 6 steps): 9 s on 16 vCPUs (AMD EPYC).", "Our DFT code, r²SCAN single point with band energies, 3 runs (4 atoms, 720 k-points): from 10 s (bands at 11 k-points) to 18 s (bands at 534 k-points) on 4 vCPUs (Intel Xeon), summing to 38 s.", "Our DFT code, r²SCAN single point with band energies (4 atoms, 720 k-points, bands at 1,815 k-points): 11 s on 16 vCPUs (Intel Xeon).", "Our DFT code, r²SCAN single point with density of states (4 atoms, 2,744 k-points): 37 s on 4 vCPUs (Intel Xeon).", "Our DFT code, r²SCAN+SOC single point with density of states (4 atoms, 2,744 k-points): 23 s on 16 vCPUs (Intel Xeon).", "Our DFT code, r²SCAN+SOC single point with band energies (4 atoms, 2,744 k-points, bands at 14 k-points): 8 s on 16 vCPUs (AMD EPYC).", "Together these used 28 vCPU-minutes."]}}